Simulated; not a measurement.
{"formula": "AlAsO4", "space_group": "P3_121", "property": "point defect", "of": {"defect": "Tb on Al's site"}, "method": {"name": "r²SCAN supercell at one k-point, searched from several starting structures in PBEsol, corrected for its size, and set against HSE06's band edges, with the 4f electrons of Tb held in the core, as many as Tb³⁺ has", "program": "VASP 6.6.1, with our DFT code for the band edges and the permittivity, and pydefect 0.10.1 for the correction", "known_error": "This sort of defect wasn't checked systematically, but donors' levels deeper than 0.1 eV were 0.4 eV from measured ones on average, and anion vacancies' 0.6 eV; any level at which the 4f shell of Tb gains or loses an electron is missing, and so is any charge that needs one; formation energies were 0.5 eV off for Schottky and Frenkel pairs, nearly all in halides, and a like calculation of neutral oxygen vacancies was 0.8 eV off."}, "notes": ["Charges from +2 to −2 were calculated, in a supercell of 72 atoms whose images lie 10.1 Å apart. There, at one k-point, VASP relaxed 15 defect structures with PBEsol, and then, with r²SCAN, the best at each charge that the defect held. A relaxation stops, often at its first step in the second functional, once it is predicted to gain under 4 meV more in the first or 8 meV in the second, and that gain is counted. One that runs out of steps may have up to 50 meV left. The size correction (after Kumagai and Oba) uses a static permittivity of 4.9 to 5.0 by axis.", "An electron that might trap itself beside it wasn't sought. Only the nearest neighbours are listed, so longer bonds may be left out.", "The remaining notes are on the crystal's structure and ground state.", "The gap in r²SCAN is typically 20 to 30% too narrow, by our tests."], "caution": "Some of these results are doubtful; see the notes after them.", "values": {"stable_charges": null, "transition_levels": null, "formation_energy_with_fermi_level_at_valence_band_top_eV": null, "formation_energy_with_fermi_level_in_mid_gap_eV": null}, "structure": {"cell": {"a": 5.035, "c": 11.265}, "sites": [["Al", "3a", 0.4576, 0, "1/3"], ["As", "3b", 0.4557, 0, "5/6"], ["O", "6c", 0.1087, 0.7019, 0.2809], ["O", "6c", 0.1178, 0.7138, 0.7866]], "relaxed_in": "r²SCAN", "starting_structure": "a measured one from the Crystallography Open Database"}, "ground_state": {"method": "r²SCAN", "program": "our DFT code", "energy_above_hull_meV_per_atom": 0, "magnetic_order": "none"}, "notes_on_the_results": {"notes": ["The band edges are HSE06's, by our DFT code, 6.3 eV apart. Aligned by the mean electrostatic potential, HSE06's valence-band top lies 0.87 eV below r²SCAN's, and its conduction-band bottom 0.40 eV above r²SCAN's, whose gap is 5.01 eV with the supercell's settings. Unless it is said below, a deep level stays put while those edges move, so its depth changes by that edge's shift.", "The defect's levels aren't settled, since at a charge of +2 the whole cell rearranged. Started from the same rearrangement, the perfect supercell gains nothing that matters in PBEsol, so the rearrangement is the defect's own, and reaches too far for this cell.", "The study goes on without counting those runs of the defect, so none of the numbers below is settled. That leaves no calculated state at a charge of +2, though one there may be stable. It may lie far lower, so any formation energy below may be far too high, and any charge beyond those that were calculated is a guess. As the Fermi level rises through the gap, the defect's charge goes from +1 to 0, then −2. (+1/0) lies 1.61 eV above the valence-band top and 4.67 eV below the conduction-band bottom: its hole traps itself on a single O (one with 1 As and 1 Tb neighbours). That comes from the closed shell's own orbital, counted from the band edge, which avoids the self-interaction that spreads such a carrier. This level moves with that edge, so HSE06's shift is no part of its depth. This study doesn't try the perfect crystal, which may trap a hole as deeply by itself. (0/−2) lies 5.52 eV above the valence-band top and 0.76 eV below the conduction-band bottom. It takes more than one electron at once (negative U), and there the charge −1 lies 0.33 eV higher.", "At a charge of 0, it has 4 O at 2.12 to 2.15 Å, where Al had 4 O at 1.75 Å. At a charge of −2, it has 5 O at 2.10 to 2.39 Å, where Al had 4 O at 1.75 Å, and lies 0.7 Å off the site, and one O atom has moved 1.1 Å towards the defect's site. At a charge of +1 the defect has the trapped hole. 87% of its orbital is on one O. The O's bond to As, of 1.67 Å, lengthens by 0.06 Å, and its bond to Tb, of 2.15 Å, lengthens by 1.16 Å. The O moves 0.53 Å relative to those neighbours.", "Formation energy, not settled: 2.11 eV with the Fermi level in mid-gap (0.50 eV at the valence-band top and 0.59 eV at the conduction-band bottom), under the conditions of growth that favour the defect most, with chemical potentials, counted from the elements at 0 K, of −9.39 eV for Tb and −6.62 eV for Al, in equilibrium with solid TbAsO₄ from the Materials Project.", "At a charge of +1 the defect can capture an electron from the conduction-band bottom, which frees 4.67 eV. Its luminescence isn't settled, since its levels aren't, so these numbers are only for information. The atoms then move, by 18.6 amu^½ Å in mass-weighted distance, and give 2.26 eV to phonons, so the emission peaks at 2.41 eV. Of that relaxation, 0.34 eV is the correction for the cell's size, mostly for the ions' polarisation beyond it. The motion and its forces are only those within the cell. By the forces that set off that motion, the phonons' mean energy is 50 meV, and so the Huang–Rhys factor is 45. That makes the band 0.79 eV wide at half its height in the cold, and 0.92 eV at 300 K. The two states' parabolas cross 0.65 eV up, which is the classical barrier to capture without light. Any error in HSE06's gap passes into these energies.", "At a charge of +2 at least one starting structure didn't settle, or rearranged the whole cell, and is left out. The 4f electrons of Tb are held in the core, so any band edge, level or trapping that they would bring is left out.", "These further numbers aren't settled. A state at a charge of +2 isn't counted, since the whole cell rearranged. If it is counted, then by r²SCAN's own states, at +2, 0, −1 and −2, without the trapped one, (+2/0) lies 0.16 eV above the valence-band top."]}, "run_times": {"this_property": ["Our DFT code, r²SCAN single point (18 atoms, 50 k-points): 6 s on 4 vCPUs (Intel Xeon).", "Our DFT code, HSE06 single point with band energies (18 atoms, 36 k-points, bands at 1 k-point): 31 s on 16 vCPUs (Intel Xeon).", "Our DFT code, r²SCAN single point with band energies (18 atoms, 72 k-points, bands at 4 k-points): 9 s on 4 vCPUs (Intel Xeon).", "Our DFT code, r²SCAN DFPT Γ-point phonons, permittivity and Born charges with their ground state (18 atoms, 50 k-points, 72-point k-mesh for the field's response in a reduced basis): 7.9 min on 16 vCPUs (Intel Xeon).", "pydefect, finite-size charge corrections, 22 runs: 2 to 6 s each on 4 vCPUs, summing to 69 s.", "Its runs, timed or not, include those on the perfect crystal, and any on an element, but not those behind its hull of competing phases."]}}